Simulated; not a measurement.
{"material": "Cr(110) on ZrO₂-ended BaZrO₃(001) (cubic perovskite structure)", "family": "metal films on oxides and halides", "design": {"metal": "Cr(110)", "substrate": "BaZrO3(001):ZrO2"}, "interface": "Cr(110) on ZrO₂-ended BaZrO₃(001) (cubic perovskite structure)", "metal_structure": "bcc", "model": "A clean film on a clean face, at 0 K. It is strained to a common cell with at least six of its atoms to a layer, and never to a smaller one or a multiple of that, even where the two lattices match, so it usually meets the face at many different sites. The work of adhesion is the work to part them, or twice the metal's surface energy if that is less. The contact angle follows from it by the Young–Dupré equation.", "method": "r²SCAN+rVV10 with PAW at 450 eV, in our DFT code. The learned potential PET-MAD searched for the face's reconstruction and the film's placing, and DFT relaxed the lowest that it found, with the ceramic's lower half held and the film's outer layers rigid. There is no dipole correction. Each material's crystal and surface energy, and an insulator's band edges, were calculated once beforehand, and aren't among this design's timed runs.", "check_against_measurements": {"summary": "The work of adhesion was compared with published wetting, mostly read at second hand (Harding 1970, Ogino 1973, Li 1992, Gladkikh 2015, and others). Nearly all is of liquid drops, whose works were divided by 0.78, the median ratio of the liquids' measured tensions to the calculated surface energies. On 46 pairs, changes were 0.73 J/m² off, against 0.84 for predicting none, but changes of substrate alone were no better than predicting none, and Fe, Co and Ni on silica came out about 1 J/m² too low. So the least change is supported only for a change of metal. A single contact angle, fitted to all pairs, does better, at 0.60. Pairs that reacted in the laboratory were left out, though some are allowed here, such as Ti on MgO. The angle was not scored, and the height and the barrier are unchecked. Three pairs that were found later, on Y₂O₃ and BaTiO₃, were missed by 0.4 to 0.6 J/m², and leave those figures nearly as they are. Only 16 of the listed crystals were compared, so the rest are unchecked, as are films of Sb, Bi and compounds.", "properties": {"work of adhesion": {"bar": "missed, with an error in a change of 0.73 J/m² where at most 0.45 was allowed, and 73% of signs right where 80% were needed", "least_change_taken_as_resolved": "0.8 J/m²"}}, "failed": {"a work of adhesion's change between two substrates": "an error in a change of 0.68 J/m², against a bar of 0.45 and 0.60 for predicting no change"}}, "warnings": ["A barrier below about 1 eV may be no barrier at all, since r²SCAN's Fermi level stops near its own conduction edge, which lies up to 0.8 eV below HSE06's.", "This method makes chromium far too magnetic, with 2.4 to 2.8 μB inside test films and a lattice constant of 2.945 Å in our DFT code, and 2.7 μB and 2.950 Å for the crystal in VASP, against a measured 0.62 μB and 2.884 Å (as quoted by Harris-Lee et al. 2021, arXiv:2103.02532). Held nonmagnetic, in cells of other strains, its surface energy was a quarter higher, and its work to part about 0.1 J/m² higher on three oxides and 1.0 higher on one nitride. So its values needn't be real chromium's.", "The pair was screened for reactions by a potential with no spin, which can miss this metal's."], "work_of_adhesion_J_per_m2": 1.64, "work_to_part_J_per_m2": 1.64, "work_to_part_before_sides_relax_J_per_m2": 2.93, "work_to_part_by_PET_MAD_J_per_m2": 1.55, "given_back_as_sides_relax_J_per_m2": {"film": 0.27, "ceramic": 1.02}, "contact_angle_degrees": 119, "metal_surface_energy_J_per_m2": 3.13, "ceramic_surface_energy_mean_of_both_faces_J_per_m2": 1.36, "first_layer_above_highest_ceramic_atom_angstrom": 1.63, "first_layer_to_nearest_ceramic_atom": {"Cr–Ba": {"least_angstrom": 4.44, "mean_angstrom": 4.81, "film_atoms": 12, "film_atoms_near_the_least": 8, "near_means_within_angstrom": 0.35}, "Cr–O": {"least_angstrom": 2.05, "mean_angstrom": 2.54, "film_atoms": 12, "film_atoms_near_the_least": 8, "near_means_within_angstrom": 0.35}, "Cr–Zr": {"least_angstrom": 2.61, "mean_angstrom": 3.01, "film_atoms": 12, "film_atoms_near_the_least": 6, "near_means_within_angstrom": 0.35}}, "in_the_top_angstrom_of_a_cell_of_the_bare_face": "2 O and 1 Zr", "area_angstrom2": 70.3, "film_principal_strains": [0.0068, -0.0508], "angle_as_laid_between_film_shortest_in_plane_bond_and_face_shortest_repeat_degrees": 8.1, "k_mesh": [4, 2, 1], "electron_barrier_with_HSE06_edges_eV": 0.92, "ceramic_HSE06_gap_on_its_mesh_eV": 4.71, "barrier_range_over_the_middle_atoms_eV": 0.98, "barrier_definition": "The bulk's HSE06 conduction edge, lined up on the electrostatic potential at the slab's middle atoms, less the slab's r²SCAN+rVV10 Fermi level. The range is the span of those atoms' line-ups. That span is between single sites of a thin, relaxed slab, and isn't the mean's error. In 173 test designs the innermost atoms alone moved the mean by at most about 0.25 eV.", "bulk_HSE06_and_r2SCAN_edges_seconds_on_16_CPUs": 10, "structure_relaxed_by_PET_MAD": {"cell_angstrom": [[4.193, 4.193, 0.0], [-8.387, 8.387, 0.0], [0.0, 0.0, 25.728]], "elements": ["Ba", "Ba", "Ba", "Ba", "O", "O", "O", "O", "Zr", "Zr", "Zr", "Zr", "O", "O", "O", "O", "O", "O", "O", "O", "Ba", "Ba", "Ba", "Ba", "O", "O", "O", "O", "Zr", "Zr", "Zr", "Zr", "O", "O", "O", "O", "O", "O", "O", "O", "Cr", "Cr", "Cr", "Cr", "Cr", "Cr", "Cr", "Cr", "Cr", "Cr", "Cr", "Cr", "Cr", "Cr", "Cr", "Cr", "Cr", "Cr", "Cr", "Cr", "Cr", "Cr", "Cr", "Cr", "Cr", "Cr", "Cr", "Cr", "Cr", "Cr", "Cr", "Cr", "Cr", "Cr", "Cr", "Cr", "Cr", "Cr", "Cr", "Cr", "Cr", "Cr", "Cr", "Cr", "Cr", "Cr", "Cr", "Cr"], "positions_angstrom": [[-0.001, 8.383, 5.616], [-4.195, 8.383, 5.616], [-4.195, 12.576, 5.616], [-0.001, 4.19, 5.616], [-2.095, 6.294, 5.5], [-6.288, 6.294, 5.5], [2.098, 2.1, 5.5], [-2.095, 2.1, 5.5], [-2.097, 6.29, 7.541], [-6.29, 6.29, 7.541], [2.097, 2.097, 7.541], [-2.097, 2.097, 7.541], [-4.193, 6.29, 7.541], [-4.193, 10.483, 7.541], [-0.0, 2.097, 7.541], [0.0, 6.29, 7.541], [-2.097, 4.193, 7.541], [-2.097, 8.387, 7.541], [-6.29, 8.387, 7.541], [2.097, 4.193, 7.541], [-4.156, 4.187, 9.544], [-4.297, 8.497, 9.671], [0.028, -0.058, 9.803], [0.056, 4.117, 9.684], [-1.767, 6.015, 9.713], [-6.484, 6.504, 9.654], [2.09, 2.09, 9.78], [-2.239, 2.192, 9.786], [-2.195, 6.46, 11.668], [-6.15, 6.165, 11.686], [-6.308, 10.419, 11.938], [-2.118, 2.111, 11.864], [-4.142, 6.293, 11.174], [-4.163, 10.341, 11.95], [-0.101, 2.075, 11.862], [-0.072, 6.608, 12.562], [-2.08, 4.404, 12.341], [-2.06, 8.392, 11.085], [-6.292, 8.282, 11.928], [1.85, 4.237, 11.906], [-7.538, 17.67, 14.1], [-4.565, 14.827, 14.085], [-10.278, 20.565, 14.004], [-5.357, 19.794, 14.222], [-2.53, 16.871, 14.045], [-8.183, 22.628, 13.963], [-7.853, 20.016, 14.242], [-5.126, 17.031, 14.005], [-2.148, 14.488, 14.49], [-9.971, 18.015, 14.343], [-7.297, 14.968, 14.292], [-4.291, 12.347, 14.329], [-8.892, 19.052, 16.131], [-6.07, 16.202, 16.041], [-3.284, 13.406, 16.18], [-6.822, 21.132, 16.131], [-3.985, 18.283, 16.1], [-1.134, 15.559, 16.186], [-6.419, 18.635, 16.092], [-3.649, 15.891, 16.141], [-9.193, 21.456, 16.172], [-8.519, 16.561, 16.111], [-5.719, 13.805, 16.13], [-11.307, 19.386, 16.17], [-7.482, 17.614, 18.146], [-4.686, 14.818, 18.146], [-10.277, 20.41, 18.146], [-5.385, 19.711, 18.146], [-2.589, 16.915, 18.146], [-8.18, 22.506, 18.146], [-7.831, 20.06, 18.146], [-5.035, 17.265, 18.146], [-2.24, 14.469, 18.146], [-9.928, 17.963, 18.146], [-7.132, 15.168, 18.146], [-4.337, 12.372, 18.146], [-8.879, 19.012, 20.228], [-6.084, 16.216, 20.228], [-3.288, 13.421, 20.228], [-6.783, 21.108, 20.228], [-3.987, 18.313, 20.228], [-1.192, 15.517, 20.228], [-6.433, 18.662, 20.228], [-3.638, 15.867, 20.228], [-9.229, 21.458, 20.228], [-8.53, 16.566, 20.228], [-5.734, 13.77, 20.228], [-11.325, 19.361, 20.228]]}, "structure_relaxed_by_DFT": {"cell_angstrom": [[4.193, 4.193, 0.0], [-8.387, 8.387, 0.0], [0.0, 0.0, 25.728]], "elements": ["Ba", "Ba", "Ba", "Ba", "O", "O", "O", "O", "Zr", "Zr", "Zr", "Zr", "O", "O", "O", "O", "O", "O", "O", "O", "Ba", "Ba", "Ba", "Ba", "O", "O", "O", "O", "Zr", "Zr", "Zr", "Zr", "O", "O", "O", "O", "O", "O", "O", "O", "Cr", "Cr", "Cr", "Cr", "Cr", "Cr", "Cr", "Cr", "Cr", "Cr", "Cr", "Cr", "Cr", "Cr", "Cr", "Cr", "Cr", "Cr", "Cr", "Cr", "Cr", "Cr", "Cr", "Cr", "Cr", "Cr", "Cr", "Cr", "Cr", "Cr", "Cr", "Cr", "Cr", "Cr", "Cr", "Cr", "Cr", "Cr", "Cr", "Cr", "Cr", "Cr", "Cr", "Cr", "Cr", "Cr", "Cr", "Cr"], "positions_angstrom": [[-0.001, 8.383, 5.616], [-4.195, 8.383, 5.616], [-4.195, 12.576, 5.616], [-0.001, 4.19, 5.616], [-2.095, 6.294, 5.5], [-6.288, 6.294, 5.5], [2.098, 2.1, 5.5], [-2.095, 2.1, 5.5], [-2.097, 6.29, 7.541], [-6.29, 6.29, 7.541], [2.097, 2.097, 7.541], [-2.097, 2.097, 7.541], [-4.193, 6.29, 7.541], [-4.193, 10.483, 7.541], [0.0, 2.097, 7.541], [0.0, 6.29, 7.541], [-2.097, 4.193, 7.541], [-2.097, 8.387, 7.541], [-6.29, 8.387, 7.541], [2.097, 4.193, 7.541], [-4.152, 4.168, 9.532], [-4.334, 8.508, 9.654], [0.004, -0.054, 9.829], [0.053, 4.105, 9.703], [-1.74, 5.985, 9.692], [-6.519, 6.53, 9.634], [2.071, 2.092, 9.771], [-2.23, 2.178, 9.762], [-2.241, 6.453, 11.617], [-6.161, 6.127, 11.648], [-6.314, 10.4, 11.91], [-2.178, 2.152, 11.807], [-4.165, 6.29, 11.085], [-4.189, 10.383, 11.923], [-0.14, 2.056, 11.888], [-0.056, 6.619, 12.527], [-2.111, 4.391, 12.272], [-2.081, 8.38, 11.009], [-6.33, 8.279, 11.922], [1.842, 4.248, 11.888], [-7.499, 17.637, 14.09], [-4.545, 14.769, 14.035], [-10.197, 20.528, 13.95], [-5.351, 19.817, 14.178], [-2.502, 16.83, 13.979], [-8.152, 22.526, 13.913], [-7.793, 20.103, 14.27], [-5.085, 17.15, 14.021], [-2.165, 14.487, 14.517], [-9.912, 18.023, 14.346], [-7.198, 15.061, 14.317], [-4.265, 12.359, 14.276], [-8.845, 19.033, 16.319], [-6.052, 16.204, 16.274], [-3.255, 13.416, 16.357], [-6.763, 21.125, 16.328], [-3.967, 18.29, 16.298], [-1.138, 15.538, 16.36], [-6.394, 18.653, 16.295], [-3.63, 15.895, 16.323], [-9.175, 21.454, 16.367], [-8.501, 16.57, 16.341], [-5.701, 13.777, 16.298], [-11.287, 19.376, 16.335], [-7.45, 17.618, 18.449], [-4.655, 14.823, 18.449], [-10.246, 20.414, 18.449], [-5.354, 19.715, 18.449], [-2.558, 16.919, 18.449], [-8.149, 22.51, 18.449], [-7.8, 20.064, 18.45], [-5.004, 17.269, 18.45], [-2.209, 14.473, 18.45], [-9.896, 17.968, 18.45], [-7.101, 15.172, 18.45], [-4.305, 12.377, 18.45], [-8.848, 19.016, 20.532], [-6.052, 16.22, 20.532], [-3.257, 13.425, 20.532], [-6.751, 21.113, 20.532], [-3.956, 18.317, 20.532], [-1.16, 15.522, 20.532], [-6.402, 18.666, 20.532], [-3.606, 15.871, 20.532], [-9.197, 21.462, 20.532], [-8.498, 16.57, 20.532], [-5.703, 13.774, 20.532], [-11.294, 19.365, 20.532]]}, "notes_on_the_results": {"warnings": ["The ceramic's top, from which the height is taken, is at its highest O, and 0.81 Å above the bare face's. Of the atoms in its outer 1 Å, 6 of 8 O have risen by 0.17 to 0.81 Å, 2 of 4 Zr have risen by 0.13 to 0.23 Å and 2 of 8 O have sunk by 0.63 to 0.70 Å. The rest have kept their heights within 0.1 Å."]}, "run_times": ["search of a film's placings with PET-MAD (88 atoms): 95 s on 16 vCPUs (AMD EPYC).", "r²SCAN+rVV10 relaxation of a slab in our DFT code, 6 runs (40 to 88 atoms): 33 to 555 s each on 16 vCPUs (AMD EPYC).", "r²SCAN+rVV10 levels of a slab in our DFT code (88 atoms): 103 s on 16 vCPUs (AMD EPYC)."]}